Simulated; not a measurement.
{"series": "Core levels after a step on amorphous SiO₂ with 4.1 OH per nm²: first a precursor of Al binds at O–H and loses Me as CH₄; and in this step the grafted group loses Me as CH₄ to another O–H", "what_changes": "the rest of the precursor", "about": "These values are gathered from the members' own records, and the series may have further members that aren't given here. A pair of members is compared in the methods that have both. The methods disagree on it if two put it in opposite orders, each by more than any stated margin, and it's otherwise too close to tell if one is within that margin. Signs are counted likewise. A percentage is null where the mean size is within the margin. Agreement between methods doesn't show that they're right.", "quantities": [{"quantity": "Al 2p3/2 binding energy from the clean face's vacuum level, in eV", "methods_and_checks": ["Plane-wave PAW DFT in VASP 6.6.1, as the difference of total energies with and without a core hole, corrected on a surface for the hole's periodic images. Each functional takes the same structure, which r²SCAN+rVV10 in our DFT code relaxed, mostly from a learned potential's proposal. Each element's binding energies are tied to one measured line, so the functionals' agreement on their size shows little, and it's their changes between members that test them. The runs have a frozen core, and on our test molecules r²SCAN's 2p shifts of Al, Si, P and S were on average 6 to 7% larger than all-electron PySCF's, by up to 0.6 eV, and some metals' were off by as large a share or more. A small shift whose initial- and final-state parts nearly cancel can be off by a larger one. A member with unlike atoms of an element gives the sort that its note names. Unless the quantity names an element, that atom can be of another element from one member to the next, as the one that binds comes first. Outside metals each face has its own zero, its vacuum level, so a change of binding energy between faces includes that of their potentials, and spectra wouldn't show it as it stands. Members can differ in their site and coverage, and their own records have the known errors."], "members": [{"member": "AlMe₂(OiPr) monomer", "note": "2p3/2 of Al in C3H7AlO, bonded to O, and to 3 O of the surface; its sort is unchecked against measurements", "r²SCAN": 80.48, "HSE06": 80.47, "PBEsol": 80.28}, {"member": "AlMe₂Cl monomer", "note": "2p3/2 of Al in AlCl, bonded to Cl, and to 3 O of the surface; its sort is unchecked against measurements", "r²SCAN": 80.95, "HSE06": 80.94, "PBEsol": 80.71}, {"member": "AlMe₃ monomer", "note": "2p3/2 of Al in CH3Al, bonded to C, and to 2 O of the surface; its sort is unchecked against measurements", "r²SCAN": 80.76, "HSE06": 80.77, "PBEsol": 80.64}], "agreement": {"margin": 0.1, "all methods": {"on_each_member's_sign": {"agree": 3, "disagree": 0}, "on_each_pair's_order": {"agree": 2, "disagree": 0, "too_close_to_tell": 1}}, "HSE06 against r²SCAN": {"on_each_member's_sign": {"agree": 3, "disagree": 0}, "on_each_pair's_order": {"agree": 3, "disagree": 0}, "mean_difference": -0.00333, "mean_absolute_difference_as_percent_of_the_mean_size": 0.0, "mean_absolute_difference_in_changes_between_members_as_percent_of_their_mean_size": 4.3}, "PBEsol against r²SCAN": {"on_each_member's_sign": {"agree": 3, "disagree": 0}, "on_each_pair's_order": {"agree": 2, "disagree": 0, "too_close_to_tell": 1}, "mean_difference": -0.187, "mean_absolute_difference_as_percent_of_the_mean_size": 0.2, "mean_absolute_difference_in_changes_between_members_as_percent_of_their_mean_size": 25.5}}}, {"quantity": "C 1s binding energy from the clean face's vacuum level, in eV", "methods_and_checks": ["Plane-wave PAW DFT in VASP 6.6.1, as the difference of total energies with and without a core hole, corrected on a surface for the hole's periodic images. Each functional takes the same structure, which r²SCAN+rVV10 in our DFT code relaxed, mostly from a learned potential's proposal. Each element's binding energies are tied to one measured line, so the functionals' agreement on their size shows little, and it's their changes between members that test them. The runs have a frozen core, and on our test molecules r²SCAN's 2p shifts of Al, Si, P and S were on average 6 to 7% larger than all-electron PySCF's, by up to 0.6 eV, and some metals' were off by as large a share or more. A small shift whose initial- and final-state parts nearly cancel can be off by a larger one. A member with unlike atoms of an element gives the sort that its note names. Unless the quantity names an element, that atom can be of another element from one member to the next, as the one that binds comes first. Outside metals each face has its own zero, its vacuum level, so a change of binding energy between faces includes that of their potentials, and spectra wouldn't show it as it stands. Members can differ in their site and coverage, and their own records have the known errors."], "members": [{"member": "AlMe₂(OiPr) monomer", "note": "1s of C in C3H7AlO, bonded to H, O and 2 C; its sort is unchecked against measurements", "r²SCAN": 292.49, "HSE06": 292.54, "PBEsol": 292.5}, {"member": "AlMe₃ monomer", "note": "1s of C in CH3Al, bonded to 3 H and Al; its sort is unchecked against measurements", "r²SCAN": 290.13, "HSE06": 290.19, "PBEsol": 290.22}], "agreement": {"margin": 0.1, "all methods": {"on_each_member's_sign": {"agree": 2, "disagree": 0}, "on_each_pair's_order": {"agree": 1, "disagree": 0}}, "HSE06 against r²SCAN": {"on_each_member's_sign": {"agree": 2, "disagree": 0}, "on_each_pair's_order": {"agree": 1, "disagree": 0}, "mean_difference": 0.055, "mean_absolute_difference_as_percent_of_the_mean_size": 0.0, "mean_absolute_difference_in_changes_between_members_as_percent_of_their_mean_size": 0.4}, "PBEsol against r²SCAN": {"on_each_member's_sign": {"agree": 2, "disagree": 0}, "on_each_pair's_order": {"agree": 1, "disagree": 0}, "mean_difference": 0.05, "mean_absolute_difference_as_percent_of_the_mean_size": 0.0, "mean_absolute_difference_in_changes_between_members_as_percent_of_their_mean_size": 3.4}}}, {"quantity": "shift from the substrate's own line, of a surface atom that the species has changed, in eV", "methods_and_checks": ["Plane-wave PAW DFT in VASP 6.6.1, as the difference of total energies with and without a core hole, corrected on a surface for the hole's periodic images. Each functional takes the same structure, which r²SCAN+rVV10 in our DFT code relaxed, mostly from a learned potential's proposal. Each element's binding energies are tied to one measured line, so the functionals' agreement on their size shows little, and it's their changes between members that test them. The runs have a frozen core, and on our test molecules r²SCAN's 2p shifts of Al, Si, P and S were on average 6 to 7% larger than all-electron PySCF's, by up to 0.6 eV, and some metals' were off by as large a share or more. A small shift whose initial- and final-state parts nearly cancel can be off by a larger one. A member with unlike atoms of an element gives the sort that its note names. Unless the quantity names an element, that atom can be of another element from one member to the next, as the one that binds comes first. Outside metals each face has its own zero, its vacuum level, so a change of binding energy between faces includes that of their potentials, and spectra wouldn't show it as it stands. Members can differ in their site and coverage, and their own records have the known errors."], "members": [{"member": "AlMe₂(OiPr) monomer", "note": "1s of surface O bonded to Si, and to Al of the species; its sort is unchecked against measurements", "r²SCAN": -0.87, "HSE06": -0.83, "PBEsol": -0.78}, {"member": "AlMe₂Cl monomer", "note": "1s of surface O bonded to Si, and to Al of the species; its sort is unchecked against measurements", "r²SCAN": -1.09, "HSE06": -1.08, "PBEsol": -1.03}, {"member": "AlMe₃ monomer", "note": "1s of surface O bonded to Si, and to Al of the species; its sort is unchecked against measurements", "r²SCAN": -0.51, "HSE06": -0.5, "PBEsol": -0.43}], "agreement": {"margin": 0.1, "all methods": {"on_each_member's_sign": {"agree": 3, "disagree": 0}, "on_each_pair's_order": {"agree": 3, "disagree": 0}}, "HSE06 against r²SCAN": {"on_each_member's_sign": {"agree": 3, "disagree": 0}, "on_each_pair's_order": {"agree": 3, "disagree": 0}, "mean_difference": 0.02, "mean_absolute_difference_as_percent_of_the_mean_size": 2.4, "mean_absolute_difference_in_changes_between_members_as_percent_of_their_mean_size": 5.2}, "PBEsol against r²SCAN": {"on_each_member's_sign": {"agree": 3, "disagree": 0}, "on_each_pair's_order": {"agree": 3, "disagree": 0}, "mean_difference": 0.0767, "mean_absolute_difference_as_percent_of_the_mean_size": 9.3, "mean_absolute_difference_in_changes_between_members_as_percent_of_their_mean_size": 5.2}}}]}